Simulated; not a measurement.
{"formula": "Cr2VTe4", "space_group": "C2/m", "property": "surface energy and work function", "of": {"face": "(0 0 1)", "terminations": ["Cr, with Te at 1.09 Å beneath it as cut", "Te, with V at 0.18 Å beneath it as cut"]}, "method": {"name": "r²SCAN on a slab", "program": "dft", "known_error": "In our r²SCAN tests on four faces of Fe and Ni, work functions were 0.25 to 1.0 eV too low, and Fe's mean surface energy matched measurement; other magnets' are untested."}, "notes": ["The slab was started in the crystal's magnetic order, and no other was tried at the face.", "The surface stress is rough: in our test on one face of a metal, it went from 0.8 to 1.9 N/m with the mesh and the thickness.", "The moments are sizes, for each element's outermost atoms, however deep those lie. Each is within a sphere whose radius is about 0.4 of its atom's shortest bond, so a change in that bond at the face changes the value by that alone.", "The cut breaks 10.5 Cr–Te (2.80 to 2.86 Å) and 3.5 V–Te (2.79 Å) bonds per nm², for the two new faces together.", "The slab's two sides differ, so its energy and stress are their means, and any pair of numbers is in the order of the terminations.", "The slab is bare and stoichiometric. A learned potential (PET-OMat) chose its cut and starting positions, from which r²SCAN relaxed it, with its middle held. A reconstruction may have been missed, and no other thickness was tried.", "The values leave out spin–orbit coupling.", "The remaining notes are on the crystal's structure and ground state.", "r²SCAN can give a metal moments that are too large, or that the real one lacks, and can choose the wrong order."], "values": {"mean_surface_energy_J_per_m2": 0.72, "work_function_eV": [3.99, 5.08], "mean_tensile_surface_stress_averaged_over_directions_N_per_m": 0.6, "outer_atoms_move_out_from_slab_middle_A": [{"Cr": -0.42}, {"Te": 0.09}], "moment_within_spheres_of_topmost_atoms_μB": [{"Cr": 3.65, "V": 2.43}, {"Cr": 3.4, "V": 2.0}], "their_moment_within_spheres_in_the_crystal_μB": [{"Cr": 3.32, "V": 2.45}, {"Cr": 3.32, "V": 2.45}]}, "structure": {"cell": {"a": 14.278, "b": 4.004, "c": 6.978, "beta": 118.43}, "sites": [["Cr", "4i", 0.2601, 0, 0.2751], ["V", "2a", 0, 0, 0], ["Te", "4i", 0.1244, 0, 0.4524], ["Te", "4i", 0.368, 0, 0.0286]], "relaxed_in": "r²SCAN", "starting_structure": "a calculated one from the Materials Project", "slab": {"atoms": 14, "thickness_A": 12.3, "surface_cell": {"a": 4.0, "b": 7.41, "gamma": 74.3}}}, "ground_state": {"method": "r²SCAN", "program": "dft", "energy_above_hull_meV_per_atom": 2, "magnetic_order": "ferromagnetic"}, "notes_on_the_results": {"notes": ["Another cut of this face gives 0.74 J/m², as the mean of its two sides.", "The remaining notes are on the crystal's structure and ground state.", "An estimate puts this formula's other structure higher. It rests on a stored DFT result in the DFT code's r²SCAN+rVV10, shifted by a fit to the scale of the DFT code's r²SCAN. Only the shift depends on a structure that a learned potential relaxed."]}, "run_times": {"this_property": ["The learned potential PET-OMat, first guess at the structure, which DFT may not use (7 atoms): 8 s on 4 vCPUs (AMD EPYC).", "The learned potential PET-OMat, screening and relaxations of candidate slabs, 3 runs (at most 96 atoms): from 35 s (1 face) to 2.8 min (16 faces) on 16 vCPUs, summing to 4.1 min.", "r²SCAN relaxation in a fixed cell, 5 runs (spin-polarised, cell with vacuum): from 33 s (14 atoms, 45 k-points, 5 steps) to 3.4 min (28 atoms, 25 k-points, 5 steps) on 16 vCPUs (AMD EPYC), summing to 8.5 min.", "r²SCAN single point, 10 runs (spin-polarised): from 57 s (7 atoms, 1,232 k-points) to 3.6 min (28 atoms, 56 k-points, cell with vacuum) on 16 vCPUs (AMD EPYC), summing to 17 min.", "Together these used 7.8 vCPU-hours.", "These runs were for 5 cuts of its faces together."]}}